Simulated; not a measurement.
{"formula": "YFe3", "space_group": "R-3m", "property": "relaxed structure and ground state", "method": {"name": "r²SCAN", "program": "ABINIT 10.8.3", "in_general": "The crystal is relaxed with density functional theory in ABINIT, a plane-wave PAW code, using r²SCAN, a meta-GGA functional, with spin. DFT starts from a learned potential's guess (PET-MAD or PET-OMat) where that lies near the starting structure, and from the starting structure too where the guess goes far. A few collinear magnetic orders are tried wherever a moment survives, and the relaxation keeps the starting symmetry unless such an order lowers it. All this is at 0 K, for perfectly ordered crystals, without zero-point energy, spin–orbit coupling, a Hubbard U or long-range dispersion forces. ABINIT's PAW files are the JTH set, which was made with PBE.", "caveats": ["In our tests r²SCAN made most magnetic metals' net moments too large, a few by over half. A weak moment can be several times too large, and even a large one may not be real.", "r²SCAN puts the magnetic metals Cr, Fe and Co too low in energy beside many of their compounds, so one that has been made can seem unstable, most of all where that element is among its competing phases. In our tests, the formation energies of CoSb, Co₂P, Zr₂Co, HfCo₂, FeGe, FeSi and Cr₃Si lay about 0.1 to 0.2 eV per atom above measured ones, but those of Pt's alloys with Cr or Fe (CrPt₃, FePt, FePt₃ and Fe₃Pt) lay about as far below."]}, "notes": ["r²SCAN puts the magnetic metals Cr, Fe and Co too low in energy beside many of their compounds, so one that has been made can seem unstable, most of all where that element is among its competing phases. In our tests, the formation energies of CoSb, Co₂P, Zr₂Co, HfCo₂, FeGe, FeSi and Cr₃Si lay about 0.1 to 0.2 eV per atom above measured ones, but those of Pt's alloys with Cr or Fe (CrPt₃, FePt, FePt₃ and Fe₃Pt) lay about as far below.", "In our tests r²SCAN made most magnetic metals' net moments too large, a few by over half. A weak moment can be several times too large, and even a large one may not be real."], "values": {"volume_Å3_per_atom": 15.78, "density_g_per_cm3": 6.75, "formation_energy_eV_per_atom": 0.01, "band_gap_eV": 0.0, "magnetic_order": "ferrimagnetic", "net_spin_moment_μB_per_formula_unit": 6.54, "largest_atomic_spin_moment_μB": 2.71}, "structure": {"cell": {"a": 5.189, "c": 24.361}, "sites": [["Y", "3a", 0, 0, 0], ["Y", "6c", 0, 0, 0.1421], ["Fe", "3b", 0, 0, 0.5], ["Fe", "6c", 0, 0, 0.3325], ["Fe", "18h", 0.1652, 0.8348, 0.4136]], "relaxed_in": "r²SCAN", "starting_structure": "a calculated one from the Materials Project", "before_relaxation": {"space_group": "R-3m", "cell": {"a": 5.147, "c": 24.315}, "sites": [["Y", "3a", 0, 0, 0], ["Y", "6c", 0, 0, 0.142], ["Fe", "3b", 0, 0, 0.5], ["Fe", "6c", 0, 0, 0.3326], ["Fe", "18h", 0.166, 0.834, 0.4143]]}}, "notes_on_the_results": {"notes": ["Relaxed YFe₃: space group R-3m, 12 atoms in the primitive cell, 15.78 Å³ per atom, 6.75 g/cm³", "Neighbours: Y1 has 18 Fe (6 at 3.00 and 12 at 3.25 Å) and 2 Y at 3.46 Å. Y2 has 12 Fe (6 at 3.00, 3 at 3.05 and 3 at 3.10 Å) and 4 Y (3 at 3.23 and 1 at 3.46 Å). Fe1 has 6 Fe at 2.58 Å and 6 Y at 3.05 Å [icosahedron]. Fe2 has 9 Fe (3 at 2.45, 3 at 2.47 and 3 at 3.00 Å) and 3 Y at 3.00 Å. Fe3 has 7 Fe at 2.45 to 2.62 Å and 5 Y (2 at 3.00, 1 at 3.10 and 2 at 3.25 Å) [icosahedron].", "Formation energy: 0.010 eV per atom, from hcp Y (space group P6_3/mmc, ferromagnetic in r²SCAN, unlike the real metal; the moments lower it by about 40 meV per atom) and ferromagnetic bcc Fe (space group Im-3m).", "Magnetism: ferrimagnetic, with a net moment of 6.54 μB per formula unit (μ₀M = 1.207 T). The moments within atomic spheres, whose radii are about 0.4 of each atom's shortest bond and so grow with it, are Y1 −0.40, Y2 −0.53, Fe1 2.57, Fe2 2.71, Fe3 2.70 μB.", "This is the lowest state found from ten collinear starts (five more did not converge). On the structure relaxed from parallel spins, rougher runs with fewer k-points give the states these energies in meV per Fe, by the share of pairs that are opposed: parallel on Fe1, Fe2 and Fe3 with Y2 opposed, 0; none of Fe2–Fe3 at 2.45 Å, all at 2.47 Å and none of Fe1–Fe3 at 2.58 Å, +121; all of Fe2–Fe3 at 2.45 Å, none at 2.47 Å and none of Fe1–Fe3 at 2.58 Å, +125. The list leaves out further states, from +162 up.", "Band gap (r²SCAN): none, so it is a metal. The density of states at the Fermi level, averaged over about 0.1 eV, is 0.61 per eV per atom. Its spin polarisation is 49%, in favour of the minority spin."]}, "run_times": {"this_calculation": ["ABINIT, r²SCAN single point, 13 runs: from 12 min (12 atoms, 32 k-points, spin-polarised, light settings) to 7.2 h (24 atoms, 98 k-points, spin-polarised, light settings) on 16 vCPUs, summing to 47 h.", "The learned potential PET-OMat, finite-difference Hessian to precondition DFT's relaxation, 5 runs: from 10 s to 12 s (both of those: 12 atoms) on 4 vCPUs, summing to 52 s.", "ABINIT, r²SCAN relaxation, 3 runs (12 atoms, spin-polarised): from 1.8 h (108 k-points, 4 steps) to 5.4 h (256 k-points, 2 steps) on 16 vCPUs (AMD EPYC), summing to 9.3 h.", "ABINIT, r²SCAN single point, unfinished, 6 runs (spin-polarised): from 8.0 h (12 atoms, 196 k-points, light settings) to 8.0 h (24 atoms, 128 k-points) on 16 vCPUs (AMD EPYC), summing to 48 h.", "ABINIT, r²SCAN single point, with its SCF unconverged, 2 runs (12 atoms, 196 k-points, spin-polarised, light settings): 7.6 h each on 16 vCPUs (Intel Xeon).", "ABINIT, check of an input that wasn't run, unfinished: 1 s on 16 vCPUs (Intel Xeon).", "ABINIT, r²SCAN relaxation, unfinished, 2 runs (24 atoms, 64 k-points, spin-polarised): 8.0 h each on 16 vCPUs (AMD EPYC).", "ABINIT, r²SCAN single point with band energies (12 atoms, 256 k-points, bands at 90 k-points, spin-polarised): 2.0 h on 16 vCPUs (AMD EPYC).", "Together these used 2202 vCPU-hours."]}}